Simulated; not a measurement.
{"formula": "La3Y2Bi3", "space_group": "P6_3/mcm", "property": "magnetic moments under pressure", "method": {"name": "r²SCAN+rVV10, from cells of slightly less and more volume with the shape and atoms relaxed, at 0 K", "program": "dft", "known_error": "In our tests of r²SCAN on three strongly magnetic metals, the net moment's fall with pressure was within 12% of the measured one in two of them, but three times too small in YFe₂, and in 29 crystals whose d ln m/d ln V was 1 or more, another meta-GGA found no magnetic order in half, and typically differed by a factor of two in the rest."}, "notes": ["The values leave out spin–orbit coupling.", "The remaining notes are on the crystal's structure and ground state.", "r²SCAN+rVV10 can give a metal moments that are too large, or that the real one lacks, and can choose the wrong order."], "caution": "The crystal's structure or ground state is in some doubt; see the notes after the results.", "structure": {"cell": {"a": 9.464, "c": 6.618}, "sites": [["La", "6g", 0.2493, 0, 0.25], ["Y", "4d", "1/3", "2/3", 0], ["Bi", "6g", 0.6068, 0, 0.25]], "relaxed_in": "r²SCAN+rVV10", "starting_structure": "a calculated one from the Alexandria database"}, "values": {"log_moment_slope_with_log_volume": 4.34, "hydrostatic_bulk_modulus_GPa": 53.4}, "ground_state": {"method": "r²SCAN+rVV10", "program": "dft", "energy_above_hull_meV_per_atom": 36, "magnetic_order": "antiferromagnetic", "kind_of_order_is_decided_in_this_method": false}, "notes_on_the_results": {"notes": ["With 2% less and more volume (steps of 0.02 in ln V), and the shape and atoms relaxed, in the same magnetic order, the pressure changes by +1.11 and −1.02 GPa, which is a bulk modulus of 53.4 GPa. Each 1% of volume changes a by 0.31% and c by 0.38%.", "The integral of the spin density's size, which is 0.30 μB per atom, changes by −8.84% when squeezed and by +8.50% when stretched, so d ln m/d ln V is 4.34.", "The remaining notes are on the crystal's structure and ground state.", "The magnetic order is undecided, since the lowest states are too close to rank with confidence."]}, "run_times": {"this_property": ["r²SCAN+rVV10 relaxation in a fixed cell, 6 runs (32 atoms, 108 k-points, spin-polarised): from 3.9 min (3 steps) to 11 min (4 steps) on 16 vCPUs (Intel Xeon), summing to 42 min."]}}